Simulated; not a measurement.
{"film": "amorphous In–Ga–Zn oxide (In:Ga:Zn = 1:3:6)", "defect": "one H in an oxygen vacancy", "method": "Plane-wave PAW DFT in VASP 6.6.1, with the potentials In_d, Ga_d_GW, Zn, O and H, at 450 eV, in a periodic amorphous cell of about 72 metal atoms, made self-consistent at the one k-point (¼, ¼, ¼). Each run begins with a rough one in PBEsol, which in a charged cell gives a BRMIX warning, as it starts from neutral atoms. Every run is a single point at a structure that r²SCAN relaxed in our DFT code, in a cell that a learned potential had quenched. A defect's structure is a minimum from a search about one site. It needn't be the lowest there, nor its charge the stable one. The cell has one defect for about 100 O, and a uniform background cancels any charge. Its O are matched to the perfect film's by the least movement, which also names any vacant site, and a distance from the defect is from the nearest of that site and its H. r²SCAN and LAK are meta-GGAs, and HSE06 is a screened hybrid. A quadrupole coupling, as NMR sees it, is C_Q = eQV_zz/h, where V_zz is the largest principal value in size of the electric field gradient at the nucleus, with the atoms at rest and no spin. η is that tensor's asymmetry, from 0 to 1, and near 1 the sign of C_Q means little. Q is 2.85783 for ²H, −25.58 for ¹⁷O, 772 for ¹¹⁵In, 107 for ⁷¹Ga and 122 for ⁶⁷Zn, in mb (Pyykkö, Mol. Phys. 116, 1328, 2018), the last good to 8%. The cores are frozen, so their polarisation is left out. The atoms described are any H, any hydroxyl's O, the nearest metal to any H on metal and, where electrons are trapped, the nearby metal or pair of metals whose spheres gain most s electrons in r²SCAN. Beside an H, those must also match the metals that hold the electrons in our DFT code. If that leaves no O or no metal, the most changed one is added, which is that within 4 Å whose 1s level the defect moves most, up or down. In, Ga and Zn count as bonded to O within 2.65, 2.35 and 2.5 Å, and to H within 2.45, 2.2 and 2.25, and H to O within 1.3.", "film's_making": "The film is modelled by 8 cubic, periodic and stoichiometric cells of 154 atoms, with no surface and no hydrogen of their own. A learned potential cooled each from a melt, at 10 K/ps from 1,900 to 700 K, at no pressure. r²SCAN relaxed the cells to zero pressure, though a cube keeps a shear stress of about 1 GPa, and aged them: it put a vacancy (neutral, and +2) or a proton at each O, or a hydride beside each metal atom, relaxed, undid that and relaxed again, and kept any form that was over 0.04 eV lower with no O–O or metal–metal bond. A wider search can still find lower ones. A sputtered or ALD film isn't made so, and its structure may differ.", "known_errors": "Against PySCF's r²SCAN with all electrons in 11 small molecules, the gradients at In, Ga and Zn were on average 10 to 12% too small with the usual potentials, and 2 to 4% with semicore ones, which free the next s and p shells. With either they were about 4% too small at O, and 3% too large at H. In four cells of amorphous InGaZnO₄, semicore potentials raised In's by 10%, Ga's by 9% and Zn's by 4%. No value here is corrected for that. In five defects' cells with the usual potentials, a cutoff of 600 eV or four k-points moved an element's in r²SCAN by under 1% on average. No larger cell was tried, and no second code has repeated a film.", "lab_check": "Against seven measured couplings of Zn, Ga and O in crystalline oxides and hydroxides, r²SCAN's median miss was 20%, which misses our bar of 15%, LAK's 20% and HSE06's 18%. r²SCAN's were 20 to 26% too small at three Ga, 43% at the one Zn, and up to 17% too large at three O. With semicore potentials, which we tried afterwards, its median miss was 18%. We found none at In or H, or in a film.", "series": "Quadrupole couplings: single H atoms in oxygen vacancies in amorphous In–Ga–Zn oxide (In:Ga:Zn = 1:3:6)", "cell": {"name": "cell 1, site 88", "atoms_with_no_defect": "In7 Ga21 Zn42 O84", "side_Å": 12.53, "film's_density_g/cm³": 5.44}, "charge": "+1", "hydrogen_is": "H on metal", "metals_about_the_vacant_site_in_the_perfect_film": "Ga2Zn", "atoms_within_4_Å_of_the_defect_or_described_below,_by_their_numbers_in_this_cell,_xyz_in_Å": "the vacant site: -0.12 0.67 0.09; H 153: 0.00 0.00 0.00; Ga 26: 0.11 -0.52 1.46; O 135: 0.28 2.21 -1.47; Zn 36: -0.29 2.91 0.22; Ga 8: -0.24 0.61 -2.22; O 121: -1.53 -0.64 -1.87; O 92: 1.59 0.36 2.25; O 91: -1.56 -0.23 2.31; O 127: 1.42 -0.14 -2.52; O 93: -2.14 2.64 1.04; O 90: 0.75 -2.15 1.96; Zn 61: 2.45 1.85 1.38; Ga 12: -2.82 1.00 1.63; Zn 44: -0.91 -2.38 -1.88; O 126: 1.22 3.42 1.25; O 117: 3.08 1.70 -0.58; Ga 17: 2.09 2.67 -1.81; O 128: -0.37 -3.53 -0.56; Zn 31: 3.25 0.05 -1.60; O 97: -2.67 2.73 -1.78; O 78: 3.38 -1.72 -0.91; O 73: -3.87 -0.23 0.82", "nuclei": [{"nucleus": "²H of atom 153", "is": "an H on metal", "neighbours_(and_how_many_O_each_metal_has)": "Ga at 1.55 Å (3 O); nearest O at 2.50 and 2.67 Å", "C_Q_MHz": {"r²SCAN": 0.088, "LAK": 0.093, "HSE06": 0.089}, "η": {"r²SCAN": 0.03, "LAK": 0.03, "HSE06": 0.04}}, {"nucleus": "¹⁷O of atom 121", "is": "the most changed O within 4 Å", "neighbours_(and_how_many_O_each_metal_has)": "Ga at 1.83 Å (4 O), Zn at 1.85 Å (3 O), Zn at 1.94 Å (3 O)", "from_the_defect_Å": 2.5, "in_the_perfect_film": "Zn at 1.83 Å (3 O), Ga at 1.84 Å (5 O), Zn at 1.96 Å (4 O)", "moved_from_there_Å": 0.12, "in_the_perfect_film_in_r²SCAN": {"C_Q_MHz": 5.63, "η": 0.3}, "C_Q_MHz": {"r²SCAN": 5.3, "LAK": 5.05, "HSE06": 5.43}, "η": {"r²SCAN": 0.26, "LAK": 0.27, "HSE06": 0.26}}, {"nucleus": "⁷¹Ga of atom 26", "is": "the nearest metal to an H on metal", "neighbours": "O at 1.82, 1.89 and 1.90 Å; H at 1.55 Å; nearest metal Zn at 2.90 Å", "from_the_defect_Å": 1.55, "in_the_perfect_film": "O at 1.82, 1.83, 1.89 and 1.89 Å; nearest metal Zn at 2.89 Å", "moved_from_there_Å": 0.13, "in_the_perfect_film_in_r²SCAN": {"C_Q_MHz": 22.4, "η": 0.92}, "C_Q_MHz": {"r²SCAN": -25.6, "LAK": -25.2, "HSE06": -26.4}, "η": {"r²SCAN": 0.38, "LAK": 0.38, "HSE06": 0.37}}], "other_atoms_within_4_Å": {"columns": "the atom (and its neighbours), its distance from the defect in Å, C_Q in MHz in the perfect film in r²SCAN, the same here in r²SCAN, LAK and HSE06, and η here in r²SCAN", "rows": ["O 135 (Ga2Zn, was Ga3Zn) 2.23 -2.45 4.33 4.10 4.46 0.37", "Zn 36 (4 O, was 5 O) 2.25 -12.1 21.8 22.3 22.2 0.45", "Ga 8 (4 O, was 5 O) 2.31 20.7 23.0 23.2 23.9 0.85", "O 92 (GaZn3) 2.78 -2.06 2.15 1.98 2.29 0.83", "O 91 (Ga2Zn2) 2.80 -2.04 -2.12 -1.92 -2.31 0.51", "O 127 (Ga2Zn) 2.89 5.52 5.43 5.09 5.62 0.35", "O 93 (Ga2Zn2) 2.97 -3.62 -3.23 -3.03 -3.41 0.31", "O 90 (GaZn2) 3.01 5.13 5.00 4.64 5.21 0.33", "Zn 61 (4 O) 3.11 -18.8 -22.1 -22.3 -23.2 0.24", "Ga 12 (4 O) 3.12 -15.9 -13.4 -13.4 -14.1 0.56", "Zn 44 (3 O) 3.17 55.8 54.0 54.7 54.9 0.59", "O 126 (InZn3) 3.28 2.28 1.94 1.89 1.97 0.58", "O 117 (InGaZn2) 3.43 -2.85 -2.53 -2.45 -2.64 0.89", "Ga 17 (4 O) 3.54 11.8 13.6 13.6 14.4 0.50", "O 128 (Zn3) 3.59 4.37 4.51 4.27 4.68 0.73", "Zn 31 (4 O) 3.62 19.3 18.6 18.7 18.9 0.97", "O 97 (Ga2) 3.77 -5.08 5.22 4.95 -5.44 1.00", "O 78 (GaZn2) 3.90 -4.53 -4.47 -4.25 -4.61 0.95", "O 73 (Ga2Zn) 3.93 5.80 5.76 5.30 5.96 0.54"]}, "run_times": ["r²SCAN ground state, with core levels and field gradients, in VASP, 2 runs (154 atoms): 414 to 557 s each on 16 vCPUs (Intel Xeon).", "LAK ground state, with core levels and field gradients, in VASP (154 atoms): 647 s on 16 vCPUs (AMD EPYC).", "HSE06 ground state, with core levels and field gradients, in VASP (154 atoms): 3,892 s on 16 vCPUs (Intel Xeon)."]}